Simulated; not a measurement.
{"formula": "AgCuIn2Te4", "space_group": "I-42m", "property": "second-order optical susceptibility", "method": {"name": "r²SCAN perturbation theory to third order, for the electrons at low frequency with the ions held, on the structure from r²SCAN+rVV10", "program": "The DFT code, with our own scripts for the figures over directions", "known_error": "The error of these figures isn't known, since our tests against measurement counted no such run."}, "notes": ["The response has local fields but no excitons, and keeps r²SCAN's own gap, which is about 0.3 eV on its k-mesh, though a mesh can miss the band edges.", "Copper's filled 3d levels lie too high in r²SCAN, which often makes the gap far too narrow, so the electrons' response may be several times too large.", "A direction in square brackets is a lattice vector's.", "If spin–orbit coupling, which this response leaves out, makes the real gap narrower than r²SCAN's is without it, the electrons' response is probably larger, and if it closes or inverts the gap these values don't hold.", "The remaining notes are on the crystal's structure and ground state.", "The ground state's two gaps alone don't show whether spin–orbit coupling has inverted the bands.", "r²SCAN+rVV10 puts Cu's and Ag's filled d levels too high, so such a compound's gap is typically 0.6 to 1.1 eV too narrow, and can close.", "With spin–orbit coupling a gap in r²SCAN+rVV10 is usually too narrow, unless the bands are inverted, so it needn't be nearer the real one than the gap without."], "caution": "Some of these results are doubtful; see the notes after them.", "values": {"powder_d_pm_per_V": null, "largest_d_with_pump_and_harmonic_polarised_alike_pm_per_V": null}, "structure": {"cell": {"a": 6.332, "c": 12.583}, "sites": [["Ag", "2a", 0, 0, 0], ["Cu", "2b", 0, 0, 0.5], ["In", "4d", 0, 0.5, 0.25], ["Te", "8i", 0.2365, 0.2365, 0.3855]], "relaxed_in": "r²SCAN+rVV10", "starting_structure": "a calculated one from the Alexandria database"}, "ground_state": {"method": "r²SCAN+rVV10", "program": "dft", "energy_above_hull_meV_per_atom": 4, "magnetic_order": "none"}, "notes_on_the_results": {"notes": ["This run failed a check, so its figures are only in these notes, as calculated, and aren't given as values. In r²SCAN+rVV10 the gap is only 0.24 eV, under our limit of 0.3 eV, below which a response of third order may be far off. In r²SCAN+rVV10 the least direct gap is only 0.24 eV, under our limit of 0.7 eV, below which a response of third order depends strongly on the gap, and may not be converged.", "d = χ⁽²⁾/2 in pm/V, with x, y and z along a, b and c: d₁₄ = −486, and symmetry gives the rest.", "Kurtz and Perry's root mean square over orientations, as for a powder, is 411 pm/V. With the pump and its harmonic polarised alike, d reaches 561 pm/V, along [221].", "The electrons' refractive index at low frequency is 3.393 for light polarised across c and 3.475 along it. Miller's ratio, the powder's d over the cube of the mean susceptibility of 10.7, is 0.336 pm/V. The run bounds its own numerical error at 0.41 pm/V in an entry of d."]}, "run_times": {"this_property": ["r²SCAN DFPT Raman tensors and χ⁽²⁾ with their ground state (8 atoms, 4×4×4 k-mesh, 7×7×7 k-mesh for the density and further k-points of its own for the field's response): 22 min on 16 vCPUs (AMD EPYC)."]}}